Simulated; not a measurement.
{"formula": "C22H24CuN14O6", "space_group": "P-1", "property": "magnetic ground state among collinear orders", "method": {"name": "r²SCAN+rVV10", "program": "dft", "known_error": "On insulators without a U in our tests, it told rightly whether a magnet has a net moment or is an antiferromagnet in 124 of 135, missed measured ordered moments by 0.4 μB on average, and gave an order to 9 of 22 that really have none. Its competing phases and elements may have used any of our builds. Put on one zero, their energies agreed within 0.13 meV per atom in nine of ten, but about one magnetic run in fifty ended in another state."}, "notes": ["The moments are spins alone, and a site's is that within a sphere whose radius is about 0.4 of its atom's shortest bond.", "A label such as O1 counts that element's sites, in the structure's order.", "r²SCAN binds monovalent Cu in oxides too weakly against divalent Cu and the metal, by about 0.1 eV for each Cu atom in our test against measurement. So it makes Cu₂O unstable against CuO and Cu, though the real one is stable.", "Without a U, the gap in r²SCAN+rVV10 of a compound with moments on an open d shell can be several times too narrow."], "caution": "Some of these results are doubtful; see the notes after them.", "structure": {"cell": {"a": 6.535, "b": 9.108, "c": 10.895, "alpha": 92.36, "beta": 100.63, "gamma": 96.59}, "sites": [["Cu", "1a", 0, 0, 0], ["C", "2i", 0.1649, 0.2867, 0.9172], ["C", "2i", 0.165, 0.309, 0.1127], ["C", "2i", 0.1918, 0.9753, 0.2389], ["C", "2i", 0.2384, 0.0047, 0.3785], ["C", "2i", 0.2422, 0.4292, 0.5166], ["C", "2i", 0.2526, 0.5794, 0.3754], ["C", "2i", 0.2725, 0.5483, 0.8882], ["C", "2i", 0.2896, 0.6174, 0.6939], ["C", "2i", 0.3284, 0.6909, 0.9426], ["C", "2i", 0.3458, 0.7657, 0.7346], ["C", "2i", 0.3652, 0.8008, 0.8618], ["O", "2i", 0.0156, 0.0123, 0.1818], ["O", "2i", 0.3165, 0.9215, 0.1813], ["O", "2i", 0.2925, 0.1238, 0.6857], ["N", "2i", 0.126, 0.2083, 0.0121], ["N", "2i", 0.2238, 0.4278, 0.9601], ["N", "2i", 0.2246, 0.4441, 0.0846], ["N", "2i", 0.2327, 0.4317, 0.3948], ["N", "2i", 0.2531, 0.5101, 0.7681], ["N", "2i", 0.2667, 0.5701, 0.5673], ["N", "2i", 0.2744, 0.6676, 0.477], ["H", "2i", 0.1045, 0.9623, 0.419], ["H", "2i", 0.1608, 0.2475, 0.8218], ["H", "2i", 0.1482, 0.2836, 0.2064], ["H", "2i", 0.2355, 0.3331, 0.5715], ["H", "2i", 0.2526, 0.6216, 0.2841], ["H", "2i", 0.2663, 0.1245, 0.4001], ["H", "2i", 0.2011, 0.0534, 0.7217], ["H", "2i", 0.3382, 0.7157, 0.0416], ["H", "2i", 0.3748, 0.9541, 0.4208], ["H", "2i", 0.3713, 0.8484, 0.6689], ["H", "2i", 0.4107, 0.9147, 0.8981], ["H", "2i", 0.4342, 0.1137, 0.7304]], "relaxed_in": "r²SCAN+rVV10", "starting_structure": "a measured one from the Crystallography Open Database"}, "values": {"magnetic_order": "ferromagnetic", "kind_of_order_is_decided_in_this_method": false, "net_moment_μB_per_formula_unit": 1.0, "magnetisation_T": 0.018, "site_moments_μB": {"Cu": 0.66, "O1": 0.07, "N1": 0.05}, "list_of_orders": [{"order": "spins opposed in all of the Cu–Cu pairs at 6.54 Å, all at 9.11 Å and none at 10.89 Å", "energy_meV_per_magnetic_atom": -0.1}, {"order": "spins opposed in all of the Cu–Cu pairs at 6.54 Å, none at 9.11 Å and none at 10.89 Å", "energy_meV_per_magnetic_atom": 0.0}, {"order": "spins opposed in none of the Cu–Cu pairs at 6.54 Å, none at 9.11 Å and all at 10.89 Å", "energy_meV_per_magnetic_atom": 0.0}, {"order": "spins opposed in none of the Cu–Cu pairs at 6.54 Å, all at 9.11 Å and all at 10.89 Å", "energy_meV_per_magnetic_atom": 0.0}, {"order": "parallel spins", "energy_meV_per_magnetic_atom": 0}]}, "ground_state": {"method": "r²SCAN+rVV10", "program": "dft", "energy_above_hull_meV_per_atom": 224}, "notes_on_the_results": {"notes": ["By their coarse meshes of k-points, the list's energies can be several meV off.", "The lowest orders that were compared lie within 1 meV per magnetic atom of each other, so in this method the crystal would order only below about 10 K, if at all, unless other pairs of spins couple more strongly.", "Its volume ends 6% smaller than in the measured structure from which it began. The calculation leaves out thermal and zero-point expansion.", "The magnetic order is undecided, since the lowest states are too close to rank with confidence. One of them has opposed spins and no net moment, and the values are for another.", "This is the lowest state found from nine collinear starts. The list's distances and energies, per Cu, are from rougher runs with fewer k-points, on the structure relaxed from parallel spins. With the full k-points, and relaxed only where that promised a gain, the best other state lies within 0.1 meV per Cu of it. The list leaves out further states, from 0.0 up."]}}